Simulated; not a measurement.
{"material": "P4/mbm V₃B₂(100) on P-62m Pd₂Si(10-10)", "family": "joints between two conductors", "design": {"substrate": "Pd2Si", "film": "V3B2", "fit": 1}, "method": "One abrupt interface between two stoichiometric slabs in vacuum, at 0 K, with the film strained to the substrate. Indices are on the axes of each space group's standard setting. Each crystal was relaxed beforehand in r²SCAN+rVV10 in VASP. The learned potential PET-MAD ranked its faces and endings, and with D3 chose the arrangement, and but for magnetic metals and some other magnets set the film's thinning and inner displacements and each slab's far face, which DFT holds as they are. r²SCAN+rVV10 in our DFT code (PAW, 480 eV, dipole correction) relaxed up to 6 Å on each side of the interface, and the same atoms of each slab alone, for up to three pairs of endings. The values are those of the pair with the highest work of separation less the cost of its two cuts, which is the potential's less what the bare slabs gain in DFT.", "check_against_measurements": {"summary": "The works were compared with published values for 30 pairs. The 6 pairs of solid elements, whose values rest on estimated surface energies, were 0.27 J/m² off (root mean square), but the 24 of a metal on a carbide, nitride or boride, mostly measured as liquid drops and then raised by 28% (the median by which the solid metals' calculated surface energies exceed their liquids' measured surface tensions), were 1.3 J/m² too high on average, and their differences hardly beat predicting none (1.15 against 1.26 J/m²). The work functions of 41 faces, nearly all of elements, were 0.31 eV off, and 0.11 eV too low on average. Works between other compounds, and the distance, are unchecked. About a fifth of the library was added after this comparison: most of its magnets, ordered alloys and semimetals, every crystal of over 24 atoms, and those with Pr, Nd or a noble gas.", "properties": {"work of separation": {"bar": "missed, with an error in a change of 1.18 J/m², against a bar of 0.45 and 1.44 for predicting no change", "least_change_taken_as_resolved": "1.45 J/m²"}, "contact potential": {"bar": "missed, with an error in a change of 0.41 eV, against a bar of 0.30 and 0.82 for predicting no change", "least_change_taken_as_resolved": "0.45 eV"}}}, "warnings": ["Nothing tests how far the two crystals would react in time, or whether this interface could be grown. Other faces, endings or oxygen contents can give very different values."], "caution": "Some of these results are doubtful; see the notes after them.", "substrate": {"formula": "Pd2Si", "space_group": "P-62m", "lattice_lengths_A": [6.466, 6.466, 3.492], "face": "(10-10)", "cells_in_the_ending": 1, "outer_planes_before_relaxing": "Pd, Si at 0.4 Å, Pd at 0.7 Å, Pd at 1.9 Å", "on_the_relaxed_bare_face": "each element's outermost atom lies at a depth of 0.0 Å for Pd and 0.3 Å for Si", "bare_work_function_eV": 4.69}, "film": {"formula": "V3B2", "space_group": "P4/mbm", "lattice_lengths_A": [5.698, 5.698, 3.003], "face": "(100)", "cells_in_the_ending": 1, "outer_planes_before_relaxing": "V, B at 0.6 Å, V at 1.0 Å, V at 1.8 Å", "on_the_relaxed_bare_face": "each element's outermost atom lies at a depth of 0.0 Å for V and 0.7 Å for B", "note": "The lattice lengths are the unstrained crystal's, and the bare levels the strained film's.", "bare_work_function_eV": 3.59}, "fit": "4 cells of V₃B₂(100) on 3 of Pd₂Si(10-10), with [01-1] along [1-210], in 67.7 Å² and 161 atoms; the film is strained by +3.6% and −4.5% in the plane and +0.4% along its normal", "values": {"work_of_separation_J_per_m2": 4.36, "shortest_distance_across_A": 2.06, "contact_potential_eV": -1.09}, "standard_errors": {}, "definitions": {"work_of_separation_J_per_m2": "The energy to part the interface into two relaxed slabs, with the film still strained.", "shortest_distance_across_A": "The shortest distance between an atom of the substrate and one of the film.", "contact_potential_eV": "The film's work function less the substrate's, on the bare faces that join."}, "search": ["the learned potential PET-MAD, with D3's dispersion, relaxed 126 placings of 9 pairs of endings, and has a work of separation of 4.71 J/m² for this one", "Pd₂Si ends, before relaxing and in one cell of its face, in Pd, Si at 0.4 Å, Pd at 0.7 Å, Pd at 1.9 Å", "V₃B₂ ends, before relaxing and in one cell of its face, in V, B at 0.6 Å, V at 1.0 Å, V at 1.8 Å"], "other_endings": ["in the same DFT with V₃B₂ ending in V, B at 0.4 Å, V at 1.0 Å, B at 1.6 Å, which ranks 0.13 J/m² behind: contact potential −0.53 eV and work of separation 4.17 J/m², with a bare work function of 4.15 eV for V₃B₂ and B–Si nearest across (its joined cell's furthest atom, of Pd, moved 0.77 Å)", "in the same DFT with Pd₂Si ending in Pd, Si at 0.3 Å, Pd at 0.7 Å, Pd₂Si at 2.2 Å, which ranks 0.40 J/m² behind: contact potential −1.16 eV and work of separation 3.84 J/m², with a bare work function of 4.76 eV for Pd₂Si and B–Si nearest across (its joined cell's furthest atom, of Pd, moved 1.25 Å; less sure, for a rearranged joined cell)"], "bonding": "shortest distance across 2.06 Å (B–Si, the film's atom first); contacts within 1.17 times their covalent radii and 0.7 Å of both atoms' shortest: B–Si 3.0 per nm² at 2.06–2.07 Å, B–Pd 7.4 per nm² at 2.12–2.31 Å, V–Si 13.3 per nm² at 2.45–2.68 Å, V–Pd 28.1 per nm² at 2.51–3.08 Å", "structure": {"cell_A": [[0.0, 6.466, 0.0], [-10.475, 0.0, 0.0], [0.0, 0.0, 40.32]], "symbols": "Pd Pd Si Pd Si Pd Pd Si Pd Pd Pd Si Pd Si Pd Pd Si Pd Pd Pd Si Pd Si Pd Pd Si Pd Pd Pd Si Pd Si Pd Pd Si Pd Pd Pd Si Pd Si Pd Pd Si Pd Pd Pd Si Pd Si Pd Pd Si Pd Pd Pd Si Pd Si Pd Pd Si Pd Pd Pd Si Pd Si Pd Pd Si Pd Pd Pd Si Pd Si Pd Pd Si Pd B V V B V B V V B V B V V B V B V V B V B V V B V B V V B V B V V B V B V V B V B V V B V B V V B V B V V B V B V V B V B V V B V B V V B V B V V B V B V V B V", "substrate_atoms": 81, "positions_from_the_learned_potential_A": [[-6.98, 5.9, 7.0], [-5.24, 1.71, 6.67], [-6.98, 3.35, 6.74], [-5.24, 4.13, 8.18], [-5.24, 0.09, 8.51], [-6.98, 2.02, 8.92], [-6.98, 5.16, 10.1], [-5.23, 3.24, 10.42], [-5.24, 0.84, 10.78], [-6.98, 2.54, 12.27], [-5.24, 4.75, 12.27], [-6.98, 0.0, 12.27], [-5.24, 0.86, 13.75], [-5.24, 3.23, 14.14], [-6.98, 5.19, 14.47], [-6.98, 1.96, 15.67], [-5.24, 6.47, 16.0], [-5.24, 4.09, 16.39], [-7.07, 5.81, 17.87], [-5.12, 1.54, 17.78], [-7.07, 3.26, 17.9], [-5.28, 4.08, 19.22], [-5.06, 0.01, 19.63], [-6.81, 1.78, 19.83], [-7.03, 5.51, 20.82], [-5.47, 3.11, 21.43], [-5.14, 0.81, 21.91], [-3.49, 5.9, 7.0], [-1.75, 1.71, 6.67], [-3.49, 3.35, 6.74], [-1.75, 4.13, 8.18], [-1.74, 0.09, 8.51], [-3.49, 2.02, 8.92], [-3.49, 5.16, 10.1], [-1.74, 3.24, 10.42], [-1.75, 0.84, 10.78], [-3.49, 2.54, 12.27], [-1.75, 4.75, 12.27], [-3.49, 0.0, 12.27], [-1.75, 0.86, 13.75], [-1.75, 3.23, 14.14], [-3.49, 5.19, 14.47], [-3.49, 1.96, 15.67], [-1.75, 6.47, 16.0], [-1.75, 4.09, 16.39], [-3.46, 5.74, 17.82], [-1.8, 1.52, 17.84], [-3.44, 3.27, 17.87], [-1.6, 4.19, 19.4], [-2.17, 0.02, 19.85], [-3.44, 2.16, 20.12], [-3.6, 4.94, 21.21], [-1.36, 3.4, 21.61], [-2.42, 0.67, 22.24], [-10.47, 5.9, 7.0], [-8.73, 1.71, 6.67], [-10.47, 3.35, 6.74], [-8.73, 4.13, 8.18], [-8.73, 0.09, 8.51], [-0.0, 2.02, 8.92], [-10.48, 5.16, 10.1], [-8.73, 3.24, 10.42], [-8.73, 0.84, 10.78], [0.0, 2.54, 12.27], [-8.73, 4.75, 12.27], [0.0, 0.0, 12.27], [-8.73, 0.86, 13.75], [-8.73, 3.23, 14.14], [0.0, 5.19, 14.47], [0.0, 1.96, 15.67], [-8.73, 6.47, 16.0], [-8.73, 4.09, 16.39], [-10.44, 5.8, 17.82], [-8.8, 1.56, 17.91], [-0.02, 3.22, 17.87], [-9.02, 4.0, 19.62], [-8.98, 0.0, 19.79], [-0.42, 1.59, 20.17], [-10.46, 5.53, 22.1], [-7.85, 3.89, 22.46], [-8.69, 1.81, 21.59], [-1.96, 5.09, 33.65], [-2.56, 0.68, 33.44], [-3.87, 4.78, 32.7], [-0.71, 0.94, 32.29], [-1.7, 5.55, 31.6], [-2.72, 3.67, 31.06], [-2.18, 1.46, 30.63], [-3.5, 5.49, 29.8], [-1.41, 6.09, 29.43], [-3.02, 3.13, 28.8], [-2.0, 5.02, 28.15], [-2.54, 0.76, 27.79], [-3.85, 4.8, 26.97], [-0.7, 0.98, 26.58], [-1.71, 5.54, 25.91], [-2.72, 3.66, 25.27], [-2.16, 1.48, 24.94], [-3.47, 5.46, 24.15], [-1.36, 6.13, 23.77], [-3.31, 3.09, 23.05], [-4.58, 0.24, 33.65], [-5.18, 2.3, 33.44], [-6.49, 6.4, 32.7], [-3.33, 2.56, 32.29], [-4.32, 0.7, 31.6], [-5.33, 5.29, 31.06], [-4.8, 3.08, 30.63], [-6.12, 0.64, 29.8], [-4.03, 1.24, 29.43], [-5.64, 4.75, 28.8], [-4.62, 0.17, 28.17], [-5.16, 2.38, 27.8], [-6.47, 6.42, 26.99], [-3.31, 2.59, 26.58], [-4.3, 0.68, 25.96], [-5.32, 5.28, 25.33], [-4.8, 3.1, 24.99], [-6.1, 0.65, 24.31], [-4.01, 1.18, 23.81], [-5.62, 4.84, 23.09], [-7.2, 1.85, 33.65], [-7.8, 3.91, 33.44], [-9.11, 1.55, 32.7], [-5.95, 4.17, 32.29], [-6.94, 2.32, 31.6], [-7.95, 0.44, 31.06], [-7.41, 4.7, 30.63], [-8.74, 2.25, 29.8], [-6.65, 2.86, 29.43], [-8.26, 6.36, 28.8], [-7.25, 1.79, 28.17], [-7.78, 4.0, 27.8], [-9.1, 1.58, 26.97], [-5.93, 4.22, 26.61], [-6.95, 2.33, 25.97], [-7.96, 0.45, 25.34], [-7.42, 4.74, 24.96], [-8.68, 2.29, 24.25], [-6.6, 2.95, 23.81], [-8.08, 6.4, 23.1], [-9.81, 3.47, 33.65], [-10.42, 5.53, 33.44], [-1.26, 3.17, 32.7], [-8.56, 5.79, 32.29], [-9.56, 3.94, 31.6], [-0.1, 2.05, 31.06], [-10.03, 6.31, 30.63], [-0.88, 3.87, 29.8], [-9.27, 4.47, 29.43], [-0.4, 1.51, 28.8], [-9.87, 3.41, 28.16], [-10.4, 5.62, 27.79], [-1.24, 3.19, 26.95], [-8.56, 5.83, 26.6], [-9.58, 3.96, 25.94], [-0.1, 2.08, 25.31], [-10.02, 6.36, 24.91], [-0.89, 3.85, 24.13], [-9.29, 4.55, 23.78], [-0.26, 1.64, 23.08]], "relaxed_positions_A": [[-6.98, 5.9, 7.0], [-5.24, 1.71, 6.67], [-6.98, 3.35, 6.74], [-5.24, 4.13, 8.18], [-5.24, 0.09, 8.51], [-6.98, 2.02, 8.92], [-6.98, 5.16, 10.1], [-5.23, 3.24, 10.42], [-5.24, 0.84, 10.78], [-6.98, 2.54, 12.27], [-5.24, 4.75, 12.27], [-6.98, 0.0, 12.27], [-5.24, 0.86, 13.75], [-5.24, 3.23, 14.14], [-6.98, 5.19, 14.47], [-6.98, 1.96, 15.67], [-5.24, 6.47, 16.0], [-5.24, 4.09, 16.39], [-7.03, 5.8, 17.83], [-5.13, 1.54, 17.79], [-7.06, 3.25, 17.91], [-5.25, 4.07, 19.23], [-5.09, -0.01, 19.6], [-6.8, 1.76, 19.86], [-7.04, 5.49, 20.83], [-5.45, 3.1, 21.43], [-5.13, 0.78, 21.89], [-3.49, 5.9, 7.0], [-1.75, 1.71, 6.67], [-3.49, 3.35, 6.74], [-1.75, 4.13, 8.18], [-1.74, 0.09, 8.51], [-3.49, 2.02, 8.92], [-3.49, 5.16, 10.1], [-1.74, 3.24, 10.42], [-1.75, 0.84, 10.78], [-3.49, 2.54, 12.27], [-1.75, 4.75, 12.27], [-3.49, 0.0, 12.27], [-1.75, 0.86, 13.75], [-1.75, 3.23, 14.14], [-3.49, 5.19, 14.47], [-3.49, 1.96, 15.67], [-1.75, 6.47, 16.0], [-1.75, 4.09, 16.39], [-3.45, 5.75, 17.8], [-1.78, 1.52, 17.86], [-3.43, 3.26, 17.86], [-1.59, 4.17, 19.4], [-2.23, -0.0, 19.83], [-3.4, 2.17, 20.16], [-3.58, 4.94, 21.24], [-1.41, 3.4, 21.64], [-2.46, 0.69, 22.29], [-10.47, 5.9, 7.0], [-8.73, 1.71, 6.67], [-10.47, 3.35, 6.74], [-8.73, 4.13, 8.18], [-8.73, 0.09, 8.51], [-0.0, 2.02, 8.92], [-10.48, 5.16, 10.1], [-8.73, 3.24, 10.42], [-8.73, 0.84, 10.78], [0.0, 2.54, 12.27], [-8.73, 4.75, 12.27], [0.0, 0.0, 12.27], [-8.73, 0.86, 13.75], [-8.73, 3.23, 14.14], [0.0, 5.19, 14.47], [0.0, 1.96, 15.67], [-8.73, 6.47, 16.0], [-8.73, 4.09, 16.39], [-10.44, 5.8, 17.8], [-8.79, 1.55, 17.94], [-0.01, 3.22, 17.85], [-9.0, 4.0, 19.57], [-9.01, -0.0, 19.84], [-0.45, 1.5, 20.22], [-10.54, 5.54, 22.09], [-7.86, 3.9, 22.48], [-8.72, 1.86, 21.59], [-1.97, 5.09, 33.68], [-2.58, 0.68, 33.48], [-3.89, 4.78, 32.74], [-0.72, 0.94, 32.33], [-1.72, 5.55, 31.63], [-2.73, 3.67, 31.09], [-2.19, 1.46, 30.66], [-3.52, 5.49, 29.84], [-1.42, 6.09, 29.46], [-3.03, 3.13, 28.84], [-2.02, 5.02, 28.19], [-2.55, 0.76, 27.83], [-3.86, 4.79, 27.0], [-0.72, 0.97, 26.6], [-1.73, 5.53, 25.94], [-2.74, 3.65, 25.3], [-2.19, 1.47, 24.98], [-3.5, 5.47, 24.18], [-1.37, 6.12, 23.79], [-3.37, 3.1, 23.1], [-4.59, 0.24, 33.68], [-5.19, 2.3, 33.48], [-6.51, 6.4, 32.74], [-3.34, 2.56, 32.33], [-4.34, 0.7, 31.63], [-5.35, 5.29, 31.09], [-4.81, 3.08, 30.66], [-6.13, 0.64, 29.84], [-4.04, 1.24, 29.46], [-5.65, 4.75, 28.84], [-4.63, 0.17, 28.2], [-5.17, 2.37, 27.84], [-6.49, 6.41, 27.02], [-3.32, 2.58, 26.61], [-4.34, 0.68, 25.99], [-5.35, 5.27, 25.35], [-4.81, 3.09, 25.03], [-6.14, 0.64, 24.32], [-4.05, 1.19, 23.84], [-5.63, 4.86, 23.11], [-7.21, 1.85, 33.68], [-7.81, 3.91, 33.48], [-9.13, 1.55, 32.74], [-5.96, 4.17, 32.33], [-6.96, 2.32, 31.63], [-7.97, 0.44, 31.09], [-7.43, 4.7, 30.66], [-8.75, 2.25, 29.84], [-6.66, 2.86, 29.46], [-8.27, 6.36, 28.84], [-7.26, 1.79, 28.2], [-7.8, 3.99, 27.83], [-9.11, 1.58, 27.01], [-5.95, 4.21, 26.63], [-6.96, 2.32, 25.99], [-7.98, 0.43, 25.36], [-7.44, 4.73, 24.99], [-8.7, 2.27, 24.28], [-6.63, 2.96, 23.85], [-8.11, 6.41, 23.1], [-9.83, 3.47, 33.68], [-10.43, 5.53, 33.48], [-1.27, 3.17, 32.74], [-8.58, 5.79, 32.33], [-9.58, 3.94, 31.63], [-0.11, 2.05, 31.09], [-10.05, 6.31, 30.66], [-0.9, 3.87, 29.84], [-9.28, 4.48, 29.46], [-0.42, 1.51, 28.84], [-9.88, 3.4, 28.19], [-10.42, 5.61, 27.83], [-1.25, 3.19, 26.99], [-8.58, 5.82, 26.62], [-9.6, 3.94, 25.96], [-0.11, 2.06, 25.34], [-10.04, 6.34, 24.94], [-0.92, 3.83, 24.14], [-9.32, 4.55, 23.78], [-0.27, 1.62, 23.09]], "largest_force_eV_per_A": 0.018}, "notes_on_the_results": {"warnings": ["The joined cell has rearranged, moving an atom of Si in Pd₂Si by 1.4 Å, and another search could end elsewhere.", "The crystals have begun to react or mix, and the values include that. These atoms have lost at least half of their shortest bonds to their own crystal, and are bonded to the other: 1 Si of Pd₂Si (from Pd to B)."]}, "run_times": ["structure search with the learned potential PET-MAD and D3 (161 atoms): 596 s on 16 vCPUs (AMD EPYC).", "r²SCAN+rVV10 relaxation of a slab in our DFT code, 7 runs (80 to 161 atoms): 99 to 717 s each on 16 vCPUs (AMD EPYC, Intel Xeon).", "r²SCAN+rVV10 single point of a slab in our DFT code, 3 runs (161 atoms): 295 to 441 s each on 60 vCPUs (Intel Xeon).", "r²SCAN+rVV10 single point of a slab in our DFT code, 4 runs (80 to 81 atoms): 34 to 411 s each on 16 vCPUs (AMD EPYC, Intel Xeon)."]}